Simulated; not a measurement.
{"formula": "BeAl2O4", "space_group": "Pnma", "property": "the electronic and static permittivities, Born charges and optical vibrations at Γ", "method": {"name": "the dielectric response, starting from the crystal as relaxed in revPBE", "program": "our DFT code", "run_in": "revPBE", "as_run": ["Our DFT code calculated the response to a field and the vibrations at Γ by perturbation theory in revPBE, for the relaxed crystal."], "by_quantity": ["birefringence: revPBE, of the electrons alone, at long wavelengths; in size", "refractive index: revPBE, of the electrons alone, at long wavelengths"], "in_general": "Perturbation theory gives the electronic permittivity and, except in most magnets, the Born charges. Where it can't take the ground state's functional, another stands in. Harmonic vibrations give the ions' part. Against measurements, r²SCAN's electronic permittivity was typically 5% off (HSE06's 2%), at worst 31% high or 66% low, and the top frequency 3%. Across 120 crystals, r²SCAN's static permittivity was typically 4% off below 20, and 21% above. Our DFT code gives the electrons' response and force constants. A repeat uses VASP. Our own scripts take slopes where runs give only forces or Berry phases, impose symmetry and sum rules, find the modes, and apply Gonze and Lee's formulas."}, "notes": ["Our DFT code calculated the response to a field and the vibrations at Γ by perturbation theory in revPBE, for the relaxed crystal."], "structure": {"cell": {"a": 9.559, "b": 5.561, "c": 4.489}, "sites": [["Be", "4c", 0.0924, 0.25, 0.4328], ["Al", "4a", 0, 0, 0], ["Al", "4c", 0.2728, 0.25, 0.9949], ["O", "4c", 0.0905, 0.25, 0.7868], ["O", "4c", 0.4335, 0.25, 0.241], ["O", "8d", 0.1629, 0.0162, 0.2577]], "relaxed_in": "revPBE", "starting_structure": "a measured one from the Crystallography Open Database"}, "values": {"electronic_permittivity": 3.18, "static_permittivity": 9.9, "refractive_index": 1.785, "birefringence": 0.01, "lowest_optical_vibration_at_Γ_in_cm⁻¹": 145, "highest_vibration_at_Γ_without_the_longitudinal_shift_in_cm⁻¹": 914, "highest_vibration_at_Γ_with_the_longitudinal_shift_in_cm⁻¹": 1034}, "notes_on_the_results": {"notes": ["Electronic permittivity ε∞, with the ions held: 3.18 along a, 3.20 along b and 3.17 along c, with a mean of 3.18. Well below the gap and above the vibrations, the mean gives a refractive index of 1.785, and the birefringence is 0.010.", "Born charges in e, as means over directions: Be +1.77 (principal values +1.61, +1.71 and +2.00), Al1 +2.86 (principal values +2.68, +2.71 and +3.20), Al2 +3.09, O1 −1.93 (principal values −2.21, −1.79 and −1.79), O2 −1.93 (principal values −2.24, −1.81 and −1.75), O3 −1.93 (principal values −2.24, −1.81 and −1.73).", "Static permittivity, with the ions free and the cell held: 10.3 along a, 10.2 along b and 9.14 along c, with a mean of 9.88. Of the 6.70 that the ions add to the mean, 0.91 comes from the vibration at 459 cm⁻¹ (kinetic energy 65% Al, 23% O and 12% Be), 0.83 from that at 491 cm⁻¹ (59% O and 38% Al) and 0.77 from that at 397 cm⁻¹ (57% Al, 27% O and 15% Be). The lowest vibration that adds 0.1 or more is at 329 cm⁻¹ (72% Al and 23% O), and adds 0.61. The polar vibrations' mean frequency, weighted by what each adds and taken over inverse squares, is 439 cm⁻¹.", "Optical vibrations at Γ, without the longitudinal shift, run from 145 to 914 cm⁻¹, and number 81. The lowest one's kinetic energy is 48% Al and 44% O, and the highest one's 79% Be and 15% O. With the field that a long polar wave brings, the highest frequency in any direction is 1034 cm⁻¹, and that vibration's kinetic energy is 60% Be and 34% O."]}, "run_times": {"this_calculation": ["Our DFT code, revPBE DFPT Γ-point phonons, permittivity and Born charges with their ground state (28 atoms, 40 k-points, 48-point k-mesh for the field's response in a reduced basis): 2.0 min on 16 vCPUs (Intel Xeon)."]}}